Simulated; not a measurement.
{"formula": "RaSr2(PO4)2", "space_group": "R-3m", "property": "band gap", "method": {"name": "HSE06, without phonons or spin–orbit coupling, but for the values that name the coupling", "program": "dft"}, "notes": ["HSE06's band edges were sought on its k-mesh, at points where the ground state's bands lie at or near their edges, and where its own levels pointed to a narrower gap. So a place that symmetry doesn't fix is usually taken from those bands, and is only rough.", "The change that spin–orbit coupling makes to the gap is from HSE06 made self-consistent with it.", "Coordinates of k are in the reciprocal axes of the conventional cell.", "The remaining notes are on the crystal's structure and ground state.", "Nearly all the compounds of Ra from which the hull is built are copies of like elements' compounds, so a missing competing phase is likelier than usual."], "values": {"band_gap_eV": 7.01, "gap_type": "indirect", "valence_top_at": "near k = (0.38, 0.25, 0.4)", "conduction_bottom_at": "Γ", "least_direct_gap_eV": 7.31, "least_direct_gap_at": "Γ", "band_gap_with_spin_orbit_eV": 6.96, "least_direct_gap_with_spin_orbit_eV": 7.31}, "structure": {"cell": {"a": 5.481, "c": 20.539}, "sites": [["Ra", "3a", 0, 0, 0], ["Sr", "6c", 0, 0, 0.2082], ["P", "6c", 0, 0, 0.412], ["O", "6c", 0, 0, 0.3369], ["O", "18h", 0.1531, 0.8469, 0.562]], "relaxed_in": "r²SCAN", "starting_structure": "a guess, made by putting other elements into another crystal's structure, with its cell estimated from like compounds, by learned potentials and a fit to DFT's volumes"}, "ground_state": {"method": "r²SCAN", "program": "dft", "energy_above_hull_meV_per_atom": 29, "band_gap_eV": 6.06, "band_gap_with_spin_orbit_eV": 6.02, "magnetic_order": "none"}, "notes_on_the_results": {"on_the_method": {"known_error": "In our tests on 19 crystals other than halides to which it gave over 6 eV, HSE06 missed the measured gap, mostly an edge of absorption, by 0.65 eV on average, and was usually too narrow."}}, "run_times": {"this_property": ["HSE06 single point with band energies, 2 runs (13 atoms): 11 s (25 k-points, bands at 1 k-point) and 14 s (36 k-points, bands at 4 k-points) on 16 vCPUs (Intel Xeon).", "HSE06+SOC single point with band energies (13 atoms, 25 k-points, bands at 1 k-point): 2.6 min on 32 vCPUs (Intel Xeon).", "Together these used 89 vCPU-minutes."]}}